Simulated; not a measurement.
{"property": "migration barrier of a dopant or an impurity", "host": "GaP", "host_structure": "zinc-blende", "guest": "Ar", "defect": "interstitial Ar", "charge": 0, "unpaired_electrons": 0, "choice_of_charge": "Only this charge was tried. It needn't be the stable one at a given Fermi level.", "definition": "The highest point of the lowest path that was found on which the guest can travel without end in at least one direction, counted from the defect's lowest form (a form is a relaxed local minimum), at a fixed charge and spin. As for diffusion in equilibrium, the path needn't pass through that form, though a guest that starts there has to get out of it first. The guest may take a host atom's site while that atom stays beside it (within 3.3 Å for the lowest form, unless the path has a lower one, and about 4.7 Å on the way, or 0.3 Å more in the larger cell). It leaves out the energy to form the defect, and any trapping at others.", "method": "Plane-wave PAW DFT in our DFT code, on the host's r²SCAN lattice, with the supercell fixed and all atoms free. Forms were relaxed from many starts and joined by climbing-image elastic bands, in r²SCAN at 420 eV, in 64 sites with 2×2×2 k-points. The search then went on from its low forms and hops in 216 sites with one mean-value k-point. In all it took 64 relaxations and 47 bands in r²SCAN. r²SCAN's barrier is from single points on the deciding structures, at 520 eV with 2×2×2 k-points. HSE06's adds to each of those the change from r²SCAN to HSE06 in the 64-site cell, where both relaxed the forms and the bands. HSE06 had no search of its own. The barrier has no spin polarisation. Single points at 420 eV, with the searches' k-points, then tested the lowest form and the highest saddle against r²SCAN's triplet and, if that lay under 2.5 eV above, against a start with opposite spins. Warnings about magnetism can come from those. There is no zero-point, thermal, spin–orbit or added dispersion term.", "known_errors": "Against measured barriers of interstitials, r²SCAN missed 13 in covalent semiconductors, mostly silicon, by 0.11 eV on average (at worst 0.75 too low); 5 of H, Li and He in TiO₂, SnO₂ and In₂O₃ by 0.42 eV on average (at worst 1.15 too low); and 10 loosely measured ones, most in nitrides, by 0.43 eV on average (at worst 1.15 too low). HSE06 did about as well. None was of a halogen or in HfO₂, ZrO₂ or Al₂O₃, and a measured barrier can include trapping or be along a harder direction. The search can miss a lower form or path. A second one, with other random starts and twice the effort, moved 3 of 97 barriers by over 0.1 eV. VASP, on the same structures, came within 0.02 eV of 18 r²SCAN barriers of closed-shell defects in hosts with a gap, on average, and 0.11 at worst.", "migration_barrier_eV": {"r2SCAN": 0.86, "HSE06": 0.9}, "r2SCAN_barrier_is_for_travel": "in all three dimensions", "directions": {"about": "These are r²SCAN's as relaxed, and those by extent count from form A. Directions and planes are in the conventional cell, and stand for their equivalents, which together may span more dimensions than one path does. All but the lowest had a lighter search, and so are upper bounds.", "r2SCAN_barriers_by_extent_of_travel_eV": {"in all three dimensions": 0.86}}, "path": {"about": "Structures and energies here are r²SCAN's as relaxed, before the final single points, and energies count from form A. A letter stands for all of a form's copies by symmetry, and a hop may be taken either way. Up to five of the lowest forms are listed, with those on the path. Other atoms than those named may lie well off their sites.", "forms": {"A": {"r2SCAN_energy_eV": 0.0, "is": "Ar between the sites. Nearest to the guest are 4 Ga at 2.56 Å and 6 P at 2.84 Å."}, "B": {"r2SCAN_energy_eV": 0.5, "is": "Ar between the sites, with a displaced P atom 2.7 Å from it. Nearest to the guest are 1 Ga at 2.33 Å and 1 P at 2.71 Å."}, "C": {"r2SCAN_energy_eV": 0.54, "is": "Ar between the sites. Nearest to the guest are 4 P at 2.59 Å and 6 Ga at 2.82 to 2.83 Å."}}, "hops": [{"hop": 1, "between": ["A", "B"], "largest_moves": "Ar by 2.5 Å, P by 1.5 Å and Ga by 1.0 Å", "r2SCAN_energies_along_it_eV": [0.0, 0.25, 0.66, 0.86, 0.66, 0.52, 0.49, 0.49], "is_the_highest": true}], "a_sequence_of_hops_that_repeats": [1, 1], "at_the_highest_saddle": "Nearest to the guest are 4 Ga at 2.46 to 2.82 Å and 5 P at 2.78 to 3.00 Å."}, "r2SCAN_as_relaxed_by_sites_in_the_supercell_eV": {"64": 0.95, "216": 0.86, "64, for the larger cell's form and saddle": 0.95}, "structures": {"about": "The cells are the host's r²SCAN ones. The atoms are those within 4.5 Å of the guest, in Å from it, as r²SCAN relaxed them. The saddle needn't lie beside the lowest form.", "space_group": "F-43m (216)", "conventional_cell_ang": [[5.451, 0.0, 0.0], [0.0, 5.451, 0.0], [0.0, 0.0, 5.451]], "supercell_ang": [[0.0, -16.353, 0.0], [-16.353, 0.0, 0.0], [0.0, 0.0, -16.353]], "lowest_form": ["Ar 0.00 0.00 0.00", "Ga -1.48 1.48 1.48", "Ga 1.48 1.48 -1.48", "Ga 1.48 -1.48 1.48", "Ga -1.48 -1.48 -1.48", "P 0.00 2.84 0.00", "P 0.00 0.00 2.84", "P 0.00 -2.84 0.00", "P -2.84 0.00 0.00", "P 0.00 0.00 -2.84", "P 2.84 0.00 0.00"], "highest_saddle": ["Ar 0.00 0.00 0.00", "Ga -1.72 -1.73 -0.30", "Ga 1.74 1.74 -0.95", "P 0.59 0.59 -2.65", "Ga 1.58 -1.23 1.99", "Ga -1.23 1.58 1.99", "P -2.78 0.13 0.74", "P 0.14 -2.78 0.74", "P 2.94 0.21 0.56", "P 0.21 2.94 0.56", "P 0.17 0.17 3.31", "Ga 1.61 -1.17 -3.59", "Ga -1.18 1.61 -3.60", "Ga 1.52 -3.95 -0.79", "Ga -3.95 1.52 -0.79", "P -2.62 -2.62 -2.20", "P 2.88 -2.54 -2.13", "P -2.54 2.88 -2.13", "Ga 4.27 -1.18 -0.79"]}, "warnings_in_any_run_including_those_set_aside": {"cutoff_below_recommended": "The cutoff of 420 eV is below the recommended 510 eV.", "neb_end_point": "The last end point is at least 0.622 eV higher than another geometry on the same side of the energy maximum, so the barrier from this end point is underestimated.", "lost_moment": "An atom or the cell lost its initial magnetic moment."}, "run_times": ["a first look at one charge, with several r²SCAN relaxations side by side, in our DFT code (65 atoms): 339 s on 16 vCPUs (AMD EPYC).", "a stretch of the search, which is many r²SCAN relaxations and elastic bands, in our DFT code, 3 runs (65 to 217 atoms): 2,592 to 6,329 s each on 16 vCPUs (AMD EPYC).", "r²SCAN single point, in our DFT code, 2 runs (65 atoms): 47 to 48 s each on 16 vCPUs (AMD EPYC).", "r²SCAN single point, at the higher cutoff and on the finer mesh, in our DFT code, 2 runs (217 atoms): 327 to 394 s each on 16 vCPUs (AMD EPYC).", "relaxations in r²SCAN and then in HSE06, in our DFT code (65 atoms): 208 s on 16 vCPUs (AMD EPYC).", "elastic bands in r²SCAN and then in HSE06, with their ends' relaxations, in our DFT code (65 atoms): 1,335 s on 16 vCPUs (AMD EPYC).", "HSE06 single point, in our DFT code (65 atoms): 186 s on 16 vCPUs (AMD EPYC).", "r²SCAN single points that test a closed shell against spin-polarised states, in our DFT code (217 atoms): 731 s on 16 vCPUs (AMD EPYC).", "r²SCAN and HSE06 single points that test a closed shell against spin-polarised states, in our DFT code, 2 runs (65 atoms): 795 to 1,139 s each on 16 vCPUs (AMD EPYC)."]}